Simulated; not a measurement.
{"formula": "CaAlSiN3", "space_group": "Cc", "property": "the band gap in LAK, TASK, mTASK or HLE17, semilocal stand-ins for a hybrid", "method": {"name": "a meta-GGA made for gaps, starting from the crystal as relaxed in r²SCAN", "program": "VASP 6.6.1", "settings": {"functional": "HLE17"}, "run_in": "HLE17", "in_general": "Each meta-GGA is self-consistent on the ground state's structure and magnetic order, without spin–orbit coupling. Against measured gaps, our mean signed errors for s–p semiconductors and for insulators over 4.5 eV were: TASK +0.1 and −0.5 eV, mTASK +0.4 and +0.5, LAK −0.2 and −2.4, HLE17 −0.3 and −1.7, and r²SCAN −0.6 and −2.5. All were low for oxides with empty d shells, and TASK averaged −0.7 in oxides and fluorides. VASP gives the levels, and our own scripts find the band edges. Any check in GPAW calls Libxc through a wrapper of our own for LAK and HLE17, and makes some of its PAW files afresh.", "caveats": ["HLE17's authors scaled its exchange and correlation empirically, partly to match semiconductors' measured band gaps, and this crystal may have been among those used.", "Al and Si are usually mixed on one site. Here they are ordered, in Cc."]}, "values": {"band_gap_in_HLE17_in_eV": 4.01, "excess_of_the_least_direct_gap_over_the_band_gap_in_HLE17_in_eV": 0.01}, "structure": {"cell": {"a": 9.85, "b": 5.648, "c": 5.041, "beta": 90.12}, "sites": [["Ca", "4a", 0, 0.1874, 0], ["Al", "4a", 0.1765, 0.3407, 0.4675], ["Si", "4a", 0.3278, 0.1569, 0.9725], ["N", "4a", -0.0051, 0.2535, 0.5072], ["N", "4a", 0.2164, 0.3604, 0.1046], ["N", "4a", 0.2921, 0.1157, 0.6307]], "relaxed_in": "r²SCAN", "starting_structure": "a guess, made by putting its elements into the structure of NaSi2N3 from the Materials Project"}, "notes_on_the_results": {"notes": ["Band gap in HLE17, by VASP, on the structure that r²SCAN gave: 4.01 eV, indirect, from a point near k = (0, 0, 0.17) to Γ. At their nearest, the two edges' k-points lie 0.21 Å⁻¹ apart. The least direct gap is 4.03 eV, at Γ. Here k is in the reciprocal axes of the conventional cell.", "Band gap in r²SCAN itself, by our DFT code in the ground state: 3.82 eV, indirect, from a point near k = (0, 0, 0.17) to Γ."]}, "run_times": {"this_calculation": ["VASP, HLE17 ground state and band-edge search (12 atoms, 72 k-points): 2.2 min on 16 vCPUs (AMD EPYC)."]}}